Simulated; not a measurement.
{"formula": "Y2Pd2B2CN", "space_group": "P4mm", "property": "Bader charges", "method": {"name": "r²SCAN, with Bader's analysis of the density", "program": "our DFT code", "known_error": "In our tests on over 100 crystals, our DFT code's and VASP's mean charges of an element differed by 0.01 e in the median, and by about 0.3 e at most, in perchlorates, where our DFT code's match a calculation with all the electrons."}, "notes": ["Sites are numbered by element in the order of the structure's list, and are given only where an element's atoms differ by 0.05 e or more.", "A Bader charge is not an oxidation state: in a salt it's usually smaller, and in an alloy it also counts how the atoms share the space.", "Our own script averages the atoms' charges, and gives any maximum of the density on a bond between two like atoms of a non-metal or metalloid to those atoms.", "Electrons between the atoms, as in an electride, count as an atom's unless the density has a maximum there."], "structure": {"cell": {"a": 3.713, "c": 7.7}, "sites": [["Y", "1a", 0, 0, 0], ["Y", "1b", 0.5, 0.5, 0.3202], ["Pd", "2c", 0.5, 0, 0.6673], ["B", "1a", 0, 0, 0.4952], ["B", "1b", 0.5, 0.5, 0.8332], ["C", "1a", 0, 0, 0.3041], ["N", "1b", 0.5, 0.5, 0.0169]], "relaxed_in": "r²SCAN", "starting_structure": "a calculated one from the Open Quantum Materials Database"}, "values": {"mean_charges_e": {"Y": 1.92, "Pd": -0.45, "B": 0.81, "C": -2.4, "N": -2.16}, "charges_of_unlike_sites_e": {"B1": 0.77, "B2": 0.85}, "mean_basin_volumes_Å3": {"Y": 13.8, "Pd": 16.4, "B": 5.9, "C": 18.1, "N": 15.8}}, "ground_state": {"method": "r²SCAN", "program": "our DFT code", "energy_above_hull_meV_per_atom": 73, "magnetic_order": "none"}, "run_times": {"this_property": ["Our DFT code, r²SCAN single point with Bader charges (8 atoms, 800 k-points): 34 s on 4 vCPUs (Intel Xeon)."]}}